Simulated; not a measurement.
{"title": "ClF₃ breaking its Cl–F bond, on bare Ir(111)", "sort": "an etchant's dissociation", "process": "chemical etching, by neutral molecules or atoms in a vacuum, with no ions, light or solvent", "equation": "the surface + ClF₃(g) → Cl (on 3 Ir) + 3 F (each on 1 Ir)", "notation": "A star marks an atom that is bound to the rest of the solid, a dot a dangling bond, and (g) one molecule or atom in the gas.", "surface": "bare Ir(111).", "molecules": ["ClF₃, chlorine trifluoride"], "series": [{"series": "A molecule breaks one of its bonds on a bare surface (the surface: bare Ir(111))", "what_changes": "the etchant", "here": "ClF₃"}, {"series": "A molecule breaks one of its bonds on a bare surface (the etchant: ClF₃)", "what_changes": "the surface and its site", "here": "bare Ir(111)"}], "method": {"slab": "The slab was cut from the bulk crystal, with 4 atomic layers. The lowest 2 are held at the bulk's places. For this record DFT relaxed all but the 32 held atoms of the slab's 64 (Ir₆₄), in a periodic cell of 10.84 by 10.84 Å at 120° (1.02 nm²) that is 25 Å high.", "dft": "Plane-wave PAW DFT, with a cutoff of 570 eV (around which the plane waves fade out), a 3×3 mesh of k-points shifted from Γ by 0.5 and 0.5 of a step, Gaussian smearing of 0.2 eV and a dipole correction. Each gas is one molecule in a box, at the same cutoff. Structures were converged on r²SCAN+rVV10's own forces, to 0.03 eV/Å unless a doubt says otherwise, by our optimiser, in which a learned potential only chooses the next point. Each energy is then a single point with a search for lower electronic states, magnetic ones included. The values in rev-vdW-DF2 and RPBE are such single points on r²SCAN+rVV10's structures, and not those methods' own minima or saddles. RPBE has no dispersion term, so can put a state that dispersion binds, as it does a large adsorbed molecule, far too high.", "search": "Paths were searched with the potential PET-MAD (PET-MAD-S 1.6, learned from r²SCAN without spin), with D3(BJ) added. From 4 choices of reacting atoms it relaxed 80 poses with the bonds half made, tried to climb from 11 of them to saddles, and drove the bonds from 10 other starts, and found 10 paths, repeats included. The choices were of these sorts: with only F drawn to Ir; with F drawn to Ir and Cl to Ir. One of the lowest paths was then tried in DFT. A lower path, or another reaction altogether, may exist. Any barrier between the gas and the path's start wasn't searched for in DFT. Beside those counts, a second search from 24 new starts, with another learned potential, offered DFT no further path. The lowest product was sought from poses of the whole gas, and then by 1136 relaxations in another learned potential, with the fragments set down at random sites or as in like cases' products. DFT relaxed 6 of the forms that those searches gave. The times that are listed leave out those searches' runs on the potentials.", "zero_point_terms": "They are harmonic, from the vibrations of 5 atoms at and around the reacting bonds, with all the others held."}, "known_errors": ["This sort of step hasn't been checked against measurements. Where 17 saddles from the same search were set against experiments, mostly for small molecules on silicon and metals, r²SCAN+rVV10's energy from the gas was off by 0.38 eV on average (70% of their mean size), and too low in 16. In a related check of 14 measured bonds of H, O, Cl and I atoms to metals, r²SCAN+rVV10 overbound by a mean 12% (28% in the four with a halogen), where RPBE erred by 5%.", "In a random 44 steps with a whole barrier, a harder search from another seed moved that by a mean 0.04 eV (3%), and lowered no highest saddle by over 0.05 eV, but in two it found only a barrier 0.3 or 0.5 eV (5 or 48%) higher. Of eight with a partial or stray path, it lowered one by 1.05 eV (75% of those barriers' mean). Of 11 with no barrier, it gave a saddle in one. ", "Energies are electronic ones, extrapolated to no smearing, with no zero-point, thermal or entropy terms and no spin–orbit coupling. They hold for this slab and coverage, and the slab's size wasn't varied for this case.", "In tests on other adsorbates, a slab of six planes bound them more strongly than this one, by a mean 0.11 eV in r²SCAN+rVV10 (5% for CO)."], "doubts": ["Some of these results are doubtful; see the notes after them."], "reacting_bonds": {"mechanism_searched": "One Cl–F bond parts. The halves were drawn towards open atoms of the surface, but are free to end anywhere, or to part further.", "site_and_mechanism": "with only F drawn to Ir", "bonds_to_break": ["F66–Cl65"], "pairs_that_the_search_drew_together": ["Ir49–F66"]}, "outcome": "No barrier was found along this path. DFT followed it downhill to the reacted state. It starts 0.24 eV below the reactants apart, with the gas's nearest atom 3.4 Å from one of the surface's. The lowest product found with the same fragments as the path's end is another form of Cl (on 3 Ir) + 3 F (each on 1 Ir). A separate search gave no usable product with just one of the gas's bonds parted.", "values": [{"quantity": "barrier from the path's start to its end", "definition": "No saddle was found, in r²SCAN+rVV10. The other methods didn't test that.", "eV": {"r²SCAN+rVV10": 0.0}}, {"quantity": "reaction energy", "definition": "The energy of the path's end less that of the reactants apart. It's negative where the step releases energy. The product is the minimum in which this path ends, and may not be the lowest.", "eV": {"r²SCAN+rVV10": -7.31, "rev-vdW-DF2": -6.45, "RPBE": -5.36}, "agreement": "The slab's 2 methods with dispersion agree on the sign, and span 0.86 eV, or 12% of r²SCAN+rVV10's value. RPBE, without dispersion, has the same sign as r²SCAN+rVV10.", "zero_point_term_to_add_eV": {"r²SCAN+rVV10": -0.01}}, {"quantity": "reaction energy to the lowest product found", "definition": "The energy of splitting into the same fragments, to the lowest product of a separate search over sites and conformers, which a learned potential proposed and DFT relaxed. No path to that product was calculated. This case's series take this value. In it Cl65 is bonded to Ir53, Ir52 and Ir49; F66 is bonded to Ir54; F67 is bonded to Ir58; F68 is bonded to Ir64.", "eV": {"r²SCAN+rVV10": -7.5, "rev-vdW-DF2": -6.62, "RPBE": -5.52}, "agreement": "The slab's 2 methods with dispersion agree on the sign, and span 0.88 eV, or 12% of r²SCAN+rVV10's value. RPBE, without dispersion, has the same sign as r²SCAN+rVV10."}], "states": {"about": "All of these are r²SCAN+rVV10's, unless a key names another method. An atom's number is its place in the cell, and a bonded neighbour is any atom within about 1.3 times the sum of the covalent radii, which at a saddle can be a mere contact. Energies count from the surface before the step, with any arriving gas far away. Where a molecule has no bound empty level, its LUMO is a state of its box. A d band's centre is taken from 10 eV below the Fermi level to 5 eV above. The dipole is the whole cell's, and is positive where its positive end is on top.", "in_order": [{"state": "the surface before the step", "is": "a minimum", "bonded_neighbours_Å": {"Ir49": "9 Ir at 2.68 to 2.71"}, "bader_charges_e": {"Ir49": -0.07}, "work_function_eV": 5.63, "d_band_centres_from_the_fermi_level_eV": {"Ir49": -2.39}, "dipole_e_Å": 0.01}, {"state": "the arriving gas", "is": "a molecule of ClF₃", "lengths_Å": {"F66–Cl65": 1.71}, "bonded_neighbours_Å": {"Cl65": "F67 1.61, F66 1.71, F68 1.71", "F66": "Cl65 1.71"}, "bader_charges_e": {"Cl65": 1.31, "F66": -0.47}, "homo_lumo_gap_eV": {"r²SCAN+rVV10": 3.45}}, {"state": "the path's start", "is": "no minimum, but the point from which DFT's free relaxation began, as the potential's search placed it", "energy_eV": -0.24, "lengths_Å": {"F66–Cl65": 1.73, "Ir49–F66": 3.39}}, {"state": "the path's end", "is": "a minimum", "energy_eV": -7.31, "lengths_Å": {"F66–Cl65": 3.11, "Ir49–F66": 1.94}, "bonded_neighbours_Å": {"Ir49": "F66 1.94, 9 Ir at 2.68 to 2.77", "Cl65": "Ir52 2.44, Ir53 2.50, Ir56 2.50", "F66": "Ir49 1.94"}, "bader_charges_e": {"Ir49": 0.34, "Cl65": -0.28, "F66": -0.59, "sum over the atoms from the gas": -2.01}, "work_function_eV": 6.37, "dipole_e_Å": -0.4, "other_bonds_since_the_reactants": "Ir51–F67, Ir52–Cl65, Ir53–Cl65, Ir56–Cl65 and Ir63–F68 formed, and Cl65–F67 and Cl65–F68 parted"}]}, "structures": {"about": "Positions in Å of the reacting groups and the atoms that hold them, with the vacuum along +z. The minima and saddles are r²SCAN+rVV10's. The slab is periodic in its plane, so two bonded atoms may be printed a cell apart.", "the path's start": "Ir49 0.00 6.26 12.58; Ir51 2.71 1.56 12.57; Ir52 1.36 3.91 12.57; Ir53 2.71 6.26 12.57; Ir56 4.07 3.91 12.57; Ir63 0.00 1.56 12.57; Cl65 -0.23 4.80 16.76; F66 -0.42 6.31 15.94; F67 -0.41 5.60 18.15; F68 -0.05 3.37 17.69", "the path's end": "Ir49 -0.03 6.28 12.61; Ir51 2.73 1.53 12.61; Ir52 1.35 3.93 12.57; Ir53 2.74 6.28 12.59; Ir56 4.10 3.93 12.59; Ir63 -0.03 1.55 12.62; Cl65 2.65 4.66 14.50; F66 -0.01 6.26 14.56; F67 2.79 1.56 14.54; F68 -0.06 1.56 14.55"}, "notes_on_the_results": {"doubts": ["By the path's end, Cl65–F67 and Cl65–F68 parted too. The search didn't ask for that, and the energies include it."]}, "run_times": ["search for the step's paths with the learned potential PET-MAD and D3(BJ) (68 atoms): 1,204 s on 16 vCPUs (AMD EPYC).", "starts for a second search with the learned potential PET-MAD and D3(BJ) (68 atoms): 412 s on 8 vCPUs (AMD EPYC).", "searches for saddles and their ends with a learned potential, and not DFT (68 atoms): 13 s on one shared H100.", "r²SCAN+rVV10 relaxation, with the learned potential PET-MAD choosing the steps, 7 runs (64 to 68 atoms): 191 to 3,129 s each on 16 vCPUs (AMD EPYC, AMD EPYC 9755, Intel Xeon 6975P-C).", "r²SCAN+rVV10 single point, with a search for lower electronic states, 9 runs (64 to 68 atoms): 626 to 1,886 s each on 16 vCPUs (AMD EPYC, AMD EPYC 9755).", "r²SCAN+rVV10 relaxation of a molecule in the DFT code, with the learned potential PET-MAD choosing the steps (4 atoms): 16 s on 8 vCPUs (AMD EPYC).", "r²SCAN+rVV10 single point of a molecule in the DFT code, with a search for lower electronic states (4 atoms): 16 s on 8 vCPUs (AMD EPYC).", "r²SCAN+rVV10 search for saddles and their ends in the DFT code, with the learned potential PET-MAD choosing the steps (68 atoms): 4,448 s on 16 vCPUs (Intel Xeon).", "rev-vdW-DF2 single point, with a search for lower electronic states, 3 runs (64 to 68 atoms): 477 to 479 s each on 16 vCPUs (Intel Xeon, Intel Xeon 6975P-C).", "RPBE single point, with a search for lower electronic states, 3 runs (64 to 68 atoms): 476 to 718 s each on 16 vCPUs (AMD EPYC, AMD EPYC 9755).", "rev-vdW-DF2 single point of a molecule in the DFT code, with a search for lower electronic states (4 atoms): 15 s on 8 vCPUs (AMD EPYC).", "RPBE single point of a molecule in the DFT code, with a search for lower electronic states (4 atoms): 6 s on 8 vCPUs (AMD EPYC).", "r²SCAN+rVV10 force constants by finite differences in the DFT code, 2 runs (64 to 68 atoms): 224 to 1,079 s each on 16 vCPUs (AMD EPYC).", "r²SCAN+rVV10 force constants by finite differences in the DFT code (4 atoms): 137 s on 8 vCPUs (Intel Xeon)."]}